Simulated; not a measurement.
{"formula": "La2AgAl2", "space_group": "C2/m", "property": "orbital make-up of the electronic states", "method": {"name": "r²SCAN, with Löwdin's projections of the states", "program": "our DFT code", "known_error": "In our tests on 61 crystals, our DFT code and VASP agreed within 0.05 eV on a centre and 1 point on a share nine times in ten, but another choice of orbitals often changes a share by 10 to 60% of itself, and typically moves a centre by 0.1 eV, or by 0.3 for an early metal's d and 0.7 for a metal's p."}, "notes": ["Our DFT code projects the states on free atoms' orbitals, made orthogonal by Löwdin's method, and our own script averages over energy, so counts and shares are approximate.", "A shell's centre is the mean energy of the middle 80% of its filled states, over all its element's atoms, and its marks are the means around their 10% and 90% points. Its count includes its share of the bonds, so a formally empty shell has one too.", "Energies are from the Fermi level, and states are counted down to −12 eV, or −17 for La 5d and Al 3p. A shell may have gaps between its marks, so its centre is a mean and needn't be a level. Weight in a distant band can pull a mark far out, and the centre too.", "Densities of states are of both spins, and are converged to about 5%, except beside narrow peaks and in dips. Those at the Fermi level are averaged over about 0.1 eV, so beside a steep edge they take in its tail.", "The rest of the states lies in shells that aren't named, such as most elements' outer s, or in no orbital, as between the atoms. Most metals' empty p shells aren't projected on, so their neighbours' counts and shares take in part of that weight.", "The d shell of La is wide enough to take in part of the neighbours' states, so its weight in the filled states and at the Fermi level can be too high.", "The f shell of La is empty in the free atom, so its count is mixed in from other states, and its weight in the filled states and at the Fermi level depends much on the projection."], "structure": {"cell": {"a": 12.028, "b": 4.816, "c": 9.467, "beta": 113.16}, "sites": [["La", "4i", 0.114, 0, 0.3945], ["La", "4i", 0.1469, 0, 0.0148], ["Ag", "4i", 0.2192, 0, 0.7315], ["Al", "4i", 0.4068, 0, 0.3437], ["Al", "4i", 0.4607, 0, 0.8454]], "relaxed_in": "r²SCAN", "starting_structure": "a calculated one from the Alexandria database"}, "values": {"filled_shells": {"La 5d": {"electrons_per_atom": 2.3, "centre_eV": -1.9, "lower_mark_eV": -5.4, "upper_mark_eV": -0.3}, "La 4f": {"electrons_per_atom": 0.1, "centre_eV": -1.42, "lower_mark_eV": -4.9, "upper_mark_eV": -0.2}, "Ag 4d": {"electrons_per_atom": 9.7, "centre_eV": -5.61, "lower_mark_eV": -6.0, "upper_mark_eV": -5.0}, "Al 3p": {"electrons_per_atom": 2.2, "centre_eV": -2.12, "lower_mark_eV": -5.2, "upper_mark_eV": -0.7}}, "states_at_the_fermi_level_per_eV_per_atom": 0.56, "mean_states_per_eV_per_atom_in_ranges_from_the_fermi_level": {"−1.5 to 0 eV": 0.65, "−0.3 to 0 eV": 0.48, "0 to 0.3 eV": 0.63, "0 to 1.5 eV": 0.88}, "shares_at_the_fermi_level_percent": {"La 5d": 58, "Al 3p": 19, "La 4f": 7, "Ag 4d": 2, "the rest": 15}, "states_at_the_fermi_level_per_eV_per_atom_of_its_element": {"La 5d": 0.81, "La 4f": 0.097, "Ag 4d": 0.044, "Al 3p": 0.26}}, "ground_state": {"method": "r²SCAN", "program": "our DFT code", "energy_above_hull_meV_per_atom": 45, "magnetic_order": "none"}, "notes_on_the_results": {"notes": ["Within 1.5 eV of the Fermi level the density of states, per eV and atom and averaged over about 0.1 eV, is highest (1.23) at the upper end of that range. Within 1.5 eV of the Fermi level it is lowest (0.38) at −0.40 eV."]}, "run_times": {"this_property": ["Our DFT code, r²SCAN single point with density of states (10 atoms, 9×9×9 k-mesh, 16×16×16 k-mesh for the density of states): 2.3 min on 16 vCPUs (Intel Xeon)."]}}